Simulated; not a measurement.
{"formula": "SmTb(PO4)2", "space_group": "I-4m2", "property": "relaxed structure and formation energy", "method": {"name": "r²SCAN", "program": "our DFT code", "known_error": "On compounds of trivalent lanthanides with 4f in the core in our tests, it missed measured volumes by 1.5% and five formation enthalpies by 0.1 eV per atom on average. Its competing phases and elements may have used any of our builds. Put on one zero, their energies agreed within 0.13 meV per atom in nine of ten, but about one magnetic run in fifty ended in another state."}, "notes": ["A learned potential took the relaxation's first steps, and DFT finished it. No distortion of lower symmetry was looked for, except any that an order of spins or orbitals brings, so the crystal may be unstable against one.", "The hull is built from a list of measured and predicted phases of these elements, in the same method. Most of those were relaxed by a learned potential and then loosely by DFT, which in a few left the potential's cell as it was.", "A label such as P1 counts that element's sites, in the structure's order.", "Our list of phases has no other structure of this formula, so none was compared.", "Sm and Tb are calculated as trivalent, with their 4f electrons held in the core, so those moments and levels are left out. Their PAW files are pslibrary's, regenerated with an added f projector that was set by agreement with VASP.", "The gap in r²SCAN is usually too narrow, unless a real 4f level lies inside it."], "structure": {"cell": {"a": 6.981, "c": 6.089}, "sites": [["Sm", "2a", 0, 0, 0], ["Tb", "2c", 0, 0.5, 0.25], ["P", "2b", 0, 0, 0.5], ["P", "2d", 0, 0.5, 0.75], ["O", "8i", 0.1746, 0, 0.6556], ["O", "8i", 0.3279, 0, 0.0915]], "relaxed_in": "r²SCAN", "before_relaxation": {"source": "a guess, made by putting other elements into another crystal's structure, and relaxing or resizing it with learned potentials", "space_group": "I-4m2", "cell": {"a": 6.999, "c": 6.097}, "sites": [["Sm", "2a", 0, 0, 0], ["Tb", "2c", 0, 0.5, 0.25], ["P", "2b", 0, 0, 0.5], ["P", "2d", 0, 0.5, 0.75], ["O", "8i", 0.1743, 0, 0.6562], ["O", "8i", 0.3282, 0, 0.0908]]}}, "values": {"formation_energy_eV_per_atom": -3.291, "energy_above_hull_meV_per_atom": 2, "band_gap_eV": 6.53, "gap_is_direct": false, "least_direct_gap_eV": 6.69, "density_g_per_cm3": 5.59, "volume_Å3_per_atom": 12.36, "magnetic_order_without_4f_moments": "none", "dimensions_of_bonding": 3, "is_polar": false, "nearest_neighbours_Å": {"P–O": 1.54, "Tb–O": 2.34, "Sm–O": 2.36}, "neighbours": {"Sm": "8 O (4 at 2.36 and 4 at 2.43 Å) [distorted SmO₈ triangular dodecahedron]", "Tb": "8 O (4 at 2.34 and 4 at 2.40 Å) [distorted TbO₈ triangular dodecahedron]", "P1": "4 O at 1.54 Å", "P2": "4 O at 1.54 Å", "O1": "1 P at 1.54 Å, 1 Tb at 2.34 Å and 1 Sm at 2.43 Å", "O2": "1 P at 1.54 Å, 1 Sm at 2.36 Å and 1 Tb at 2.40 Å"}, "shortest_distances_of_other_pairs_Å": {"Sm–Tb": 3.81}, "lowest_mixture_of_other_formulas": [{"formula": "SmPO4", "space_group": "P2_1/c", "share_of_atoms": 0.5, "formation_energy_eV_per_atom": -3.272, "structure_is_from": "the Materials Project"}, {"formula": "TbPO4", "space_group": "I4_1/amd", "share_of_atoms": 0.5, "formation_energy_eV_per_atom": -3.314, "structure_is_from": "the Materials Project"}], "energy_above_that_mixture_meV_per_atom": 2}, "notes_on_the_results": {"notes": ["Through its 8 O, Sm shares edges with 4 Tb and 2 P, and corners with 4 P. Through its 8 O, Tb shares edges with 4 Sm and 2 P, and corners with 4 P. Through its 4 O, P1 shares edges with 2 Sm, and corners with 4 Tb. Through its 4 O, P2 shares edges with 2 Tb, and corners with 4 Sm.", "The formation energy is relative to rhombohedral Sm, hcp Tb (taken without spin, though weak 5d moments would lower that metal by about 20 meV per atom in r²SCAN with 4f frozen), black P (measured enthalpies usually start from red P or else from white P, which lies higher) and O₂ molecules.", "The relaxed crystal is itself among the listed phases, one built by analogy with a form of GdTbP₂O₈.", "Holding 4f in the core leaves false steps in formation energy from one lanthanide to the next. In our tests against measurement, and relative to La₂O₃, the sesquioxides in plain r²SCAN are bound too weakly by 0.4 eV for each Pr, 0.25 for Nd and 0.1 for Sm, and too strongly by up to 0.1 for Tb to Er and 0.2 for Tm. Gd's and Lu's, with 4f in the valence, are 0.15 and 0.2 too weak on that scale. The steps are smaller in alloys. The energy above the hull mostly cancels these steps. A frozen 4f shell overstates the lanthanides' contraction. In our r²SCAN tests against measured cells, insulators' volumes were typically 2% too large with Pr or Nd and 1 to 2% too small with Dy to Tm, against 0.5% too large with Y, La or Lu. Sm's empty 4f level may really lie below the conduction band, and narrow the gap. Tb's filled 4f level can really lie above the anions' bands, and narrow the gap greatly. Tb₂O₃'s measured optical gap is 3.8 eV (quoted by Gillen et al., arXiv:1208.0503), while in our test HSE06 gave 5.1 with Tb's 4f shell frozen.", "No moments survive from a start with parallel spins.", "The band gap is indirect, from Γ to a point near k = (0.33, 0.33, 0). The least direct gap lies at a point near k = (0.14, 0.14, 0). Here k is in the reciprocal axes of the conventional cell."]}, "run_times": {"relaxation_and_ground_state": ["The learned potential PET-OMat, first guess at the structure, which DFT may not use (12 atoms): 9 s on 4 vCPUs (AMD EPYC).", "Our DFT code, r²SCAN single point, 2 runs (12 atoms): 20 s (256 k-points) and 22 s (4×4×4 k-mesh, spin-polarised) on 4 vCPUs (Intel Xeon).", "Our DFT code, r²SCAN relaxation (12 atoms, 4×4×4 k-mesh, 6 steps): 21 s on 4 vCPUs (Intel Xeon).", "Our DFT code, r²SCAN single point with band energies, 3 runs (12 atoms, 4×4×4 k-mesh): from 9 s (bands at 10 k-points) to 21 s (bands at 61 k-points) on 4 vCPUs (Intel Xeon), summing to 43 s.", "Together these used 7.7 vCPU-minutes."]}}